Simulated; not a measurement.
{"formula": "ScVO4", "space_group": "I4_1/a", "property": "dielectric response", "method": {"name": "r²SCAN perturbation theory, at 0 K", "program": "dft"}, "notes": ["The indices and the reflectance, at normal incidence, hold well below the gap and above the vibrations, and the polarisability is by Clausius and Mossotti's relation. A single permittivity is a mean over directions, and the single index and the reflectance follow from the mean electronic permittivity. The principal indices are listed lowest first, and the birefringence is their spread.", "Tensors have x along a and y in the plane of a and b, and a Born tensor is that of the atom at its site's listed position, with a row for each direction of the field.", "The listed frequencies are harmonic, at Γ and transverse, with each degenerate set given once. Stability away from Γ wasn't calculated.", "The remaining notes are on the crystal's structure and ground state.", "In our tests on thirteen oxides of pentavalent V, the gap in r²SCAN was from 13% narrower than the measured one to 30% wider, and more often wider."], "caution": "Some of these results are doubtful; see the notes after them.", "structure": {"origin_choice": 2, "cell": {"a": 4.851, "c": 10.619}, "sites": [["Sc", "4a", 0, 0.25, 0.125], ["V", "4b", 0, 0.25, 0.625], ["O", "16f", 0.1618, 0.0111, 0.2928]], "relaxed_in": "r²SCAN", "starting_structure": "a guess, made by putting other elements into a known structure and scaling its cell"}, "values": {"static_permittivity": 21.8, "electronic_permittivity": 5.53, "ionic_permittivity": 16.2, "refractive_index": 2.35, "principal_refractive_indices": [2.24, 2.405, 2.405], "birefringence": 0.166, "reflectance_below_the_gap": 0.163, "electronic_polarisability_Å3_per_formula_unit": 8.97, "static_permittivity_tensor": [[24.8, 0, 0], [0, 24.8, 0], [0, 0, 15.7]], "electronic_permittivity_tensor": [[5.79, 0, 0], [0, 5.79, 0], [0, 0, 5.02]], "born_charges_e": [{"site": "Sc", "mean": 4.61, "tensor": [[4.83, 0.2, 0], [-0.2, 4.83, 0], [0, 0, 4.15]]}, {"site": "V", "mean": 4.94, "tensor": [[5.29, -0.38, 0], [0.38, 5.29, 0], [0, 0, 4.24]]}, {"site": "O", "mean": -2.39, "tensor": [[-2.13, -1.09, 0.48], [-1.18, -2.93, 0.84], [0.32, 0.88, -2.1]]}], "infrared_active_frequencies_cm-1": [186, 195, 257, 263, 349, 507, 706, 717], "permittivity_that_each_adds": [0.26, 2.94, 6.46, 2.48, 1.46, 0.2, 0.62, 1.82], "other_optical_frequencies_cm-1": [185, 191, 228, 240, 255, 328, 341, 358, 361, 454, 456, 534, 760, 814, 817, 839], "highest_polar_longitudinal_frequency_cm-1": 914}, "measured": ["Measured: highest zone-centre phonon 826.1 cm⁻¹ (powder, Raman)."], "ground_state": {"method": "r²SCAN", "program": "dft", "energy_above_hull_meV_per_atom": 24, "magnetic_order": "none"}, "notes_on_the_results": {"notes": ["The k-mesh may be coarse for the vibrations. It wasn't refined further, since a small error in their forces would change the static permittivity by under 4%.", "Of the 16.2 that the ions add to the mean permittivity, 6.46 comes from the vibration at 257 cm⁻¹ (kinetic energy 59% Sc, 24% O and 16% V), 2.94 from that at 195 cm⁻¹ (88% O) and 2.48 from that at 263 cm⁻¹ (61% O and 39% Sc). The lowest vibration that adds 0.1 or more is at 186 cm⁻¹ (36% V, 32% Sc and 32% O), and adds 0.26. The polar vibrations' mean frequency, weighted by what each adds and taken over inverse squares, is 262 cm⁻¹.", "The lowest optical vibration's kinetic energy is 61% V and 38% O, and the highest one's 100% O.", "The structure's symmetry forbids piezoelectricity.", "The remaining notes are on the crystal's structure and ground state.", "The crystal's relaxation began in space group C2/c with 12 atoms in the primitive cell, and ended within 0.03 Å of the higher symmetry of space group I4_1/a.", "The crystal lies 24 meV per atom above another structure of this formula, a measured one (COD 4501809) in space group I4_1/amd."], "on_the_method": {"known_error": "In our tests against measurements, in r²SCAN, electronic permittivities over 5, in transition metals' compounds, were typically 16% too high (12 crystals), and static ones from 20 to 40 were 16% off (20, mostly measured at room temperature)."}}, "run_times": {"this_property": ["r²SCAN DFPT Γ-point phonons, permittivity and Born charges with their ground state (12 atoms, 128 k-points, further k-points of its own for the field's response): 22 s on 16 vCPUs (Intel Xeon)."]}}